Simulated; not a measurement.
{"formula": "SrSi2", "space_group": "I4_1/amd", "property": "orbital make-up of the electronic states", "method": {"name": "r²SCAN, with Löwdin's projections of the states", "program": "our DFT code", "known_error": "In our tests on 61 crystals, our DFT code and VASP agreed within 0.05 eV on a centre and 1 point on a share nine times in ten, but another choice of orbitals often changes a share by 10 to 60% of itself, and typically moves a centre by 0.1 eV, or by 0.3 for an early metal's d and 0.7 for a metal's p."}, "notes": ["Our DFT code projects the states on free atoms' orbitals, made orthogonal by Löwdin's method, and our own script averages over energy, so counts and shares are approximate.", "A shell's centre is the mean energy of the middle 80% of its filled states, over all its element's atoms, and its marks are the means around their 10% and 90% points. Its count includes its share of the bonds, so a formally empty shell has one too.", "Energies are from the Fermi level, and states are counted down to −17 eV. A shell may have gaps between its marks, so its centre is a mean and needn't be a level. Weight in a distant band can pull a mark far out, and the centre too.", "Densities of states are of both spins, and are converged to about 5%, except beside narrow peaks and in dips. Those at the Fermi level are averaged over about 0.1 eV, so beside a steep edge they take in its tail.", "The rest of the states lies in shells that aren't named, such as most elements' outer s, or in no orbital, as between the atoms. Most metals' empty p shells aren't projected on, so their neighbours' counts and shares take in part of that weight.", "The empty d shell of Sr is projected on for the shares, and not for the counts.", "The d shell of Sr is wide enough to take in part of the neighbours' states, so its weight at the Fermi level can be too high.", "The remaining notes are on the crystal's structure and ground state.", "The measured crystal that matches it was made under high pressure, and may be only metastable at normal pressure.", "A real form can lie above another if it is made at high pressure or temperature. DFT can also misrank two forms, as r²SCAN puts rutile above anatase, and hcp Co above bcc."], "caution": "The crystal's structure or ground state is in some doubt; see the notes after the results.", "values": {"filled_shells": {"Si 3p": {"electrons_per_atom": 3.2, "centre_eV": -3.22, "lower_mark_eV": -7.6, "upper_mark_eV": -0.8}}, "states_at_the_fermi_level_per_eV_per_atom": 0.28, "mean_states_per_eV_per_atom_in_ranges_from_the_fermi_level": {"−1.5 to 0 eV": 0.43, "−0.3 to 0 eV": 0.29, "0 to 0.3 eV": 0.27, "0 to 1.5 eV": 0.32}, "shares_at_the_fermi_level_percent": {"Si 3p": 55, "Sr 4d": 24, "the rest": 21}, "states_at_the_fermi_level_per_eV_per_atom_of_its_element": {"Sr 4d": 0.2, "Si 3p": 0.23}}, "structure": {"origin_choice": 2, "cell": {"a": 4.446, "c": 13.826}, "sites": [["Sr", "4a", 0, 0.75, 0.125], ["Si", "8e", 0, 0.25, 0.291]], "relaxed_in": "r²SCAN", "starting_structure": "a measured one from the Crystallography Open Database"}, "ground_state": {"method": "r²SCAN", "program": "our DFT code", "energy_above_hull_meV_per_atom": 11, "magnetic_order": "none"}, "notes_on_the_results": {"notes": ["Within 1.5 eV of the Fermi level the density of states, per eV and atom and averaged over about 0.1 eV, is highest (0.56) at −1.15 eV. It stays above half of that from −2.28 to −0.08 eV. Within 1.5 eV of the Fermi level it is lowest (0.22) at +0.35 eV.", "The remaining notes are on the crystal's structure and ground state.", "The crystal lies 11 meV per atom above another structure of this formula, a measured one (COD 1542132) in space group P4_132."]}, "run_times": {"this_property": ["Our DFT code, r²SCAN single point with density of states, 2 runs (6 atoms, 9×9×9 k-mesh, 16×16×16 k-mesh for the density of states): 6 s each on 16 vCPUs (AMD EPYC).", "Of these, the runs added for the analysis of the shells (methods run: r²SCAN) used 96 vCPU-seconds.", "Of these, the runs added for the analysis of the Fermi level (methods run: r²SCAN) used 96 vCPU-seconds.", "A calculation may also rest on runs that weren't added for it."]}}